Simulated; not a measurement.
{"defect": "one of the stack's own As–As bonds", "passivant": "2 F", "place": "1.2 Å into the In₀.₅Ga₀.₅As from interface 2, the lower As-terminated (001) face of In₀.₅Ga₀.₅As under Al₂O₃", "stack": "Al₂O₃ on As-terminated In₀.₅Ga₀.₅As(001)", "series": ["the passivants of one bond (at As7–As8, one of the stack's own As–As bonds) in a stack of Al₂O₃ on As-terminated In₀.₅Ga₀.₅As(001), by the passivant"], "model": "The clean cell has 247 atoms and is 11.8 × 11.7 Å in the plane. It repeats 20 Å of In₀.₅Ga₀.₅As and 12 Å of amorphous Al₂O₃, with no vacuum. The cell is a periodic stack of 20 Å of In₀.₅Ga₀.₅As(001), at its own r²SCAN lattice in the plane, and 12 Å of amorphous Al₂O₃, of about 3.2 g/cm³. The alloy is ordered, with In and Ga in alternate planes that are normal to the interface. The channel's two faces have 13 As–Al and 4 As–H bonds, and 4 As–As between their own atoms. The film has just enough oxygen to close every shell. The learned potentials NEP89 and PET-MAD melted the film and cooled it over about 110 ps, with restraints that kept the faces' chosen bonds, the layers and a small dipole, and kept it from crystallising. It was chosen from several such quenches for a clean gap and a weak field in the channel, in r²SCAN. r²SCAN made and undid 12 defects in it, to let it settle, and relaxed its atoms and its period. A real interface has many local structures, and this is only one model. Its faces' As was allowed to bond to the film's metal but not to O, which sets a large dipole. Seven As atoms there are threefold. In HSE06 the film's bands, and probably its defects' levels with them, lie 1.7 eV lower against the channel than on a cation-terminated (001) face, and the barrier for electrons is 1.1 eV in place of 2.8. Measured barriers are nearer the latter.", "method": "Plane-wave PAW DFT in our DFT code, with waves that fade out about a cutoff of 510 eV and end at 561, the one k-point (¼, ¼, ¼) and 0.01 eV of Gaussian smearing. The meta-GGA r²SCAN and the screened hybrid HSE06 each relaxed all the atoms, at a fixed lattice. The learned potential PET-MAD, which knows no charge, relaxed 40 starts of the bare defect and 89 with the passivant, and proposed their forms. Rough neutral single points, and then the relaxed states' orbitals, suggested which charges could be stable with the Fermi level between about -1.6 and 1.9 eV on HSE06's scale below. No charge past ±4 was tried, nor past ±2 in a cell that differs from the clean one only by an O atom or an added H. r²SCAN relaxed the likeliest forms, and any that were built by rule, with the charge +2, +1, 0, −1 or −2 when bare and +2, +1, 0, −1, −2, −3 or −4 with the passivant. In each charge that the bare defect or the passivated one held, it also relaxed any new form among the lowest two that another learned potential found from those forms and 32 or more distortions. For the bare and the passivated defect that search had two rounds, whose starts and forms are counted together, repeats included. The second had more and other distortions, and handed up to twice as many forms to r²SCAN. HSE06 relaxed the lowest of them, and further starts. Each charge's lowest state was then solved again with a free spin and a search for lower electronic states. A charge counts only if it stays at the defect, and its periodic images are removed by this study's own solution of Komsa and Pasquarello's model for layered dielectrics. The single points are only of the charges that HSE06 holds. So small a cell can't show a shallow level. A layer's band edges are calculated apart, in the same functional on a k-mesh, and lined up by the potential at its inner atoms. They are the bulk material's, and lack a thin layer's confinement, though a monolayer's are those of the lone sheet. A crystal's have r²SCAN's shift from spin–orbit coupling, which nothing else has, and a glass's lie in the tails of its bands. No energy has vibrations or temperature.", "known_errors": "Against 10 measured activation energies of H₂'s reaction with dangling bonds and of the H's loss, with zero-point terms, HSE06 was 0.35 eV off on average (16% of their size). That missed our marks, but beat predicting no change between like cases. The others' mean misses were: HISS 0.36 eV (17%), r²SCAN 0.39 eV (18%). At the Si and Ge of a channel, its barriers counted from H₂ in the gas were on average 0.33 eV too low (21%), and its energies to free an H atom 0.48 eV too high (18%). Some of the measured barriers count from H₂ dissolved in the oxide, which could move that first error by 0.1 eV (6%) either way. Those are all in Si, SiGe, SiC or SiO₂, and no other material's, passivant's or step's energy was checked. r²SCAN's anharmonic X–H stretches were on average 2.6% from 12 measured ones, some of them on free surfaces. That failed our check, as it did no better between like cases than predicting no change. Against 10 measured levels of dangling bonds at Si and SiC under SiO₂, HSE06 was 0.58 eV off on average (28% of the gap). That failed our check, as it did no better between like cases than predicting no change. On Si its +1/0 levels were on average 0.31 eV too low (28%), and its 0/−1 levels 0.13 eV too high (12%). On SiC those of a C adatom over a second-layer C, which may not be the measured centre, were 2.01 eV too high (62%). Against 46 measured levels of main-group defects in bulk crystals, placed in the middle of such stacks' channels, HSE06 gave a value for 43, and was 0.13 eV off on average (7% of the gap). That missed our marks, but beat predicting no change between like cases. Against 24 measured levels of transition metals placed likewise, HSE06 was 0.18 eV off on average (13% of the gap). That passed our check. Against 9 measured levels in insulators, which are less surely assigned, HSE06 gave a value for 7, and was 0.54 eV off on average (8% of the insulator's calculated gap), mostly too low. That missed our marks, but beat predicting no change between like cases. Against 36 measured valence offsets at insulators, HSE06 was 0.73 eV off on average (36% of their size), mostly too low. That missed our marks, but beat predicting no change between like cases. HSE06's isotropic hyperfine couplings were a median of 22% from 9 measured ones. That missed our marks, but beat predicting no change between like cases. This stack's HSE06 barrier for holes from In₀.₅Ga₀.₅As into amorphous Al₂O₃, as a mean over its interfaces, is 1.17 eV (44%) over one laboratory's measurement. This stack's HSE06 barrier for electrons from the valence edge of In₀.₅Ga₀.₅As into amorphous Al₂O₃, as a mean over its interfaces, is 1.76 eV (52%) under the median of 2 laboratories' measurements. A 4×4 k-mesh moved r²SCAN's formation energies of seven defects by up to 0.03 eV (about 1%) in a stack on Si that is 12 Å wide, and a Si vacancy's by 0.18 eV (about 5%) in one of 11 Å. The search for forms had one round unless the method says two, and it can miss a lower one, above all in a glass. After one round, a harder search put some charge over 0.1 eV lower in r²SCAN in 18 of 70 random defects, by 0.55 eV on average (19% of those formation energies) and up to 1.3. After two, a third round did so in 8 of 50 others, by 0.47 eV on average (23% of those formation energies) and up to 1.0. A state with fewer than two unpaired electrons had our DFT code's light search for lower electronic states, and its standard one lowered none of 180 such states. In 139 defects, VASP's r²SCAN levels on the same structures differed by 0.02 eV on average (0.8% of the first layer's HSE06 gap). In 73 cases drawn at random, a wider search from another seed found a passivated form over 0.1 eV lower in r²SCAN for 21, by up to 3.44 eV (74% of its binding energy). In 69 cases, VASP's r²SCAN binding energy on the same structures differed by 0.03 eV on average (0.5%).", "notes": ["In HSE06's charge −1 the passivant has left the defect's own atoms, and bonds to In13, Al115 and Al233.", "In HSE06's charge −2 the passivant has left the defect's own atoms, and bonds to In13, Al115 and Al233.", "The lone interstitial: In HSE06's charge +1 it brings the new bonds As51–F248 and Ga60–F248. In HSE06's charge −1 it brings the new bonds Ga26–F248 and In29–F248.", "Bare: In r²SCAN charge 0 lies 0.49 eV lower, by its relaxation alone, once the clean stack itself has rebonded, which isn't counted here.", "Bare: In HSE06 these atoms have left their sites in the clean stack, by up to 1.9 Å: in charge +1, As8. The energies and levels of such a charge include that rearrangement.", "Bare: At a level outside the gap of In₀.₅Ga₀.₅As, one of the two charges would in time give its carrier to those bands. It stays at the defect here, since this thin cell's gap is wider or its own atoms hold it.", "With the passivant: In HSE06 these atoms have left their sites in the clean stack, by up to 2.0 Å: in charge 0, As7 and As8; in charge −1 and −2, As8. The energies and levels of such a charge include that rearrangement.", "The interstitial F that some binding energies count from isn't at the named place in every charge. In HSE06 its charge −1 lies 6.7 Å into the In₀.₅Ga₀.₅As."], "conventions": "Edges, levels and orbitals count from each functional's own valence edge of In₀.₅Ga₀.₅As, where that layer comes nearest to the bare defect, though a lone interstitial inside that layer counts from the edge at its own place. A built-in field makes that edge vary with depth, which moves any energy that changes the charge. A binding energy is what it takes to remove the passivant, and a reaction energy is negative where passivation gives energy off. An energy at an edge or at mid-gap has the Fermi level there in In₀.₅Ga₀.₅As, and each defect in its lowest held charge. Atoms keep their numbers in the clean stack, added ones follow those, and z runs across the layers. Each near atom is at its periodic image nearest the defect, so a bond may cross the cell's edge. An IAO charge is an atom's charge in our DFT code's intrinsic atomic orbitals.", "band_edges_eV": {"HSE06": {"In₀.₅Ga₀.₅As": {"valence": 0.0, "conduction": 0.52}, "amorphous Al₂O₃": {"valence": -3.58, "conduction": 1.86}}, "HISS": {"In₀.₅Ga₀.₅As": {"valence": 0.0, "conduction": 0.84}, "amorphous Al₂O₃": {"valence": -4.18, "conduction": 2.33}}, "TASK": {"In₀.₅Ga₀.₅As": {"valence": 0.0, "conduction": 0.83}, "amorphous Al₂O₃": {"valence": -3.32, "conduction": 2.8}}, "r²SCAN": {"In₀.₅Ga₀.₅As": {"valence": 0.0, "conduction": 0.19}, "amorphous Al₂O₃": {"valence": -2.95, "conduction": 1.43}}, "G₀W₀ from HSE06, in the bulk crystal, on HSE06's scale, with no like correction to the defect's levels": {"known_error": "G₀W₀'s edges aren't shown to be better than the hybrids'. It has no vertex terms or vibrations, its gap of Si is 1.41 eV, or 26% over the 1.12 measured at room temperature, and a start from r²SCAN made seven crystals' gaps 6 to 15% narrower.", "In₀.₅Ga₀.₅As": {"valence": -0.53, "conduction": 0.14}}}, "binding_energy_eV": {"against 2 free F atoms": {"with both in charge 0": {"HSE06": 8.76, "HISS": 9.14, "r²SCAN": 9.26}, "at the valence edge": {"HSE06": 8.76, "HISS": 9.14, "r²SCAN": 9.47}, "at mid-gap": {"HSE06": 8.95, "HISS": 9.4, "r²SCAN": 9.56}, "at the conduction edge": {"HSE06": 9.36, "HISS": 10.06, "r²SCAN": 9.7}}, "against 2 separate atoms of interstitial F, as found at one place 8.6 Å into the In₀.₅Ga₀.₅As": {"at the valence edge, where HSE06 gives that the charge +1": {"HSE06": 3.28, "r²SCAN": 3.08}, "at mid-gap, where HSE06 gives that the charge −1": {"HSE06": 3.22, "r²SCAN": 2.98}, "at the conduction edge, where HSE06 gives that the charge −1": {"HSE06": 3.1, "r²SCAN": 2.93}}}, "reaction_energy_at_mid-gap_eV": {"exchanging atoms with F₂ molecules": {"HSE06": -7.4, "HISS": -8.11, "r²SCAN": -7.85}, "from 2 HF, giving off H₂": {"HSE06": -1.59, "HISS": -2.03, "r²SCAN": -2.22}}, "effect on the gap of In₀.₅Ga₀.₅As": {"bare, it is neutral across the gap; with the passivant, it has a deep level in the gap": ["HSE06", "HISS", "TASK", "r²SCAN"]}, "lowest_held_charges_as_the_Fermi_level_rises_through_that_gap": {"bare": {"HSE06": ["0"], "HISS": ["0"], "TASK": ["0"], "r²SCAN": ["0"]}, "passivated": {"HSE06": ["0", "−1", "−2"], "HISS": ["0", "−1", "−2"], "TASK": ["−1", "−2"], "r²SCAN": ["−1", "−2"]}}, "charge_transition_levels_eV": {"bare": {"+1/0": {"HSE06": -0.22, "HISS": -0.06, "TASK": -0.44, "r²SCAN": -0.4}}, "passivated": {"0/−1": {"HSE06": 0.07, "HISS": 0.15, "TASK": -0.36, "r²SCAN": -0.21}, "−1/−2": {"HSE06": 0.37, "HISS": 0.61, "TASK": 0.19, "r²SCAN": 0.15}}}, "agreement_of_the_functionals": {"spread_of_the_binding_energy_at_mid-gap": "0.61 eV, or 7% of HSE06's binding energy", "all_give_the_reaction_with_the_elements_one_sign": true}, "bare_at_mid-gap_in_HSE06": [{"charge": "0", "net_spin_moment_mu_B": 0, "atoms": [{"atom": "As7", "bonds_angstrom": {"As8": 2.475, "Ga16": 2.569, "Al111": 2.6, "In15": 2.836}, "bond_angles_degrees": [94.3, 98.6, 104.3, 104.7, 110.6, 138.1], "iao_charge": -0.18, "iao_charge_in_the_clean_stack": -0.18}, {"atom": "As8", "bonds_angstrom": {"H108": 1.504, "As7": 2.475, "Ga14": 2.568, "In11": 2.662}, "bond_angles_degrees": [97.5, 102.7, 106.3, 114.2, 116.5, 117.3], "iao_charge": 0.1, "iao_charge_in_the_clean_stack": 0.1}], "distances_across_the_defect_angstrom": {"As7–As8": 2.47}, "largest_move_of_a_host_atom_angstrom": {"within 5 Å": 0.01, "beyond": 0.0}, "included_correction_for_periodic_images_eV": 0.0}], "passivated_in_HSE06": [{"charge": "0", "net_spin_moment_mu_B": 0, "atoms": [{"atom": "F248", "bonds_angstrom": {"Al115": 1.677, "In13": 2.234}, "bond_angles_degrees": [147.0], "iao_charge": -0.52}, {"atom": "F249", "bonds_angstrom": {"Al111": 1.766, "As7": 2.04}, "bond_angles_degrees": [122.3], "iao_charge": -0.48}, {"atom": "As7", "bonds_angstrom": {"F249": 2.04, "Ga16": 2.486, "In15": 2.709}, "bond_angles_degrees": [89.0, 102.0, 107.9], "iao_charge": 0.18, "iao_charge_in_the_clean_stack": -0.18}, {"atom": "As8", "bonds_angstrom": {"H108": 1.509, "As1": 2.472, "Ga14": 2.553, "In11": 2.662}, "bond_angles_degrees": [104.2, 104.3, 108.3, 110.1, 113.6, 115.7], "iao_charge": 0.1, "iao_charge_in_the_clean_stack": 0.1}, {"atom": "As2", "bonds_angstrom": {"H107": 1.531, "Ga12": 2.392, "Al188": 2.44}, "bond_angles_degrees": [95.7, 99.3, 125.8], "iao_charge": -0.23, "iao_charge_in_the_clean_stack": -0.11}, {"atom": "In13", "bonds_angstrom": {"F248": 2.234, "As21": 2.62, "As5": 2.639, "As18": 2.676}, "bond_angles_degrees": [78.0, 95.0, 97.6, 110.2, 130.1, 147.8], "iao_charge": 0.49, "iao_charge_in_the_clean_stack": 0.3}, {"atom": "As5", "bonds_angstrom": {"Ga14": 2.414, "Al147": 2.446, "In13": 2.639}, "bond_angles_degrees": [87.1, 116.2, 119.0], "iao_charge": -0.36, "iao_charge_in_the_clean_stack": -0.39}, {"atom": "Al115", "bonds_angstrom": {"F248": 1.677, "O127": 1.746, "O175": 1.779, "O112": 1.793}, "bond_angles_degrees": [93.7, 94.0, 99.2, 115.8, 119.1, 130.0], "iao_charge": 1.36, "iao_charge_in_the_clean_stack": 1.07}], "distances_across_the_defect_angstrom": {"As7–As8": 5.86}, "new_bonds_angstrom": {"As1–As8": 2.47, "As7–F249": 2.04, "In13–F248": 2.23, "Al111–F249": 1.77, "Al115–F248": 1.68}, "broken_bonds_angstrom": {"As2–In13": 4.11, "As5–Al115": 3.78, "As7–As8": 5.86, "As7–Al111": 3.34}, "largest_move_of_a_host_atom_angstrom": {"within 5 Å": 2.02, "beyond": 0.41}, "localised_orbitals": [{"eV": 1.28, "spin": "both", "filling": 0.0, "share_on_the_near_atoms": 0.57, "largest_shares": {"As7": 0.25, "F249": 0.08, "H107": 0.06}}], "included_correction_for_periodic_images_eV": 0.0}, {"charge": "−1", "net_spin_moment_mu_B": 1, "atoms": [{"atom": "F248", "bonds_angstrom": {"Al115": 1.677, "In13": 2.212}, "bond_angles_degrees": [148.8], "iao_charge": -0.52}, {"atom": "F249", "bonds_angstrom": {"Al233": 1.706}, "iao_charge": -0.57}, {"atom": "As7", "bonds_angstrom": {"Ga16": 2.465, "Al111": 2.638, "In15": 2.694}, "bond_angles_degrees": [110.3, 121.1, 127.9], "iao_charge": -0.09, "iao_charge_in_the_clean_stack": -0.18}, {"atom": "As8", "bonds_angstrom": {"H108": 1.505, "As1": 2.463, "Ga14": 2.542, "In11": 2.651}, "bond_angles_degrees": [103.3, 104.1, 109.5, 110.2, 114.0, 115.1], "iao_charge": 0.1, "iao_charge_in_the_clean_stack": 0.1}, {"atom": "As2", "bonds_angstrom": {"H107": 1.518, "Ga12": 2.375, "Al188": 2.431}, "bond_angles_degrees": [95.8, 98.0, 124.4], "iao_charge": -0.25, "iao_charge_in_the_clean_stack": -0.11}, {"atom": "In13", "bonds_angstrom": {"F248": 2.212, "As21": 2.625, "As5": 2.634, "As18": 2.695}, "bond_angles_degrees": [78.2, 94.8, 99.2, 110.7, 127.1, 146.5], "iao_charge": 0.49, "iao_charge_in_the_clean_stack": 0.3}, {"atom": "As5", "bonds_angstrom": {"Ga14": 2.407, "Al147": 2.481, "In13": 2.634}, "bond_angles_degrees": [86.2, 116.9, 118.1], "iao_charge": -0.37, "iao_charge_in_the_clean_stack": -0.39}, {"atom": "Al115", "bonds_angstrom": {"F248": 1.677, "O127": 1.741, "O175": 1.775, "O112": 1.783}, "bond_angles_degrees": [95.4, 95.6, 99.4, 116.7, 120.6, 125.9], "iao_charge": 1.36, "iao_charge_in_the_clean_stack": 1.07}], "distances_across_the_defect_angstrom": {"As7–As8": 4.96}, "new_bonds_angstrom": {"As1–As8": 2.46, "In13–F248": 2.21, "Al115–F248": 1.68, "O139–Al158": 2.07, "Al166–O209": 2.15, "O167–Al173": 1.91, "Al233–F249": 1.71}, "broken_bonds_angstrom": {"As2–In13": 4.1, "As5–Al115": 3.77, "As7–As8": 4.96, "O139–Al155": 3.13, "Al184–O214": 2.58}, "largest_move_of_a_host_atom_angstrom": {"within 5 Å": 2.05, "beyond": 0.68}, "hirshfeld_spins": {"As7": 0.74}, "hyperfine_couplings_MHz": [{"atom": "As7", "isotope": "As-75", "isotropic": 47.9, "principal_values": [-193.1, -186.2, 523.1]}, {"atom": "In15", "isotope": "In-115", "isotropic": -131.0, "principal_values": [-136.8, -129.4, -126.8]}, {"atom": "Ga16", "isotope": "Ga-69", "isotropic": -71.5, "principal_values": [-76.3, -70.1, -68.2]}, {"atom": "As23", "isotope": "As-75", "isotropic": 42.0, "principal_values": [30.9, 32.3, 62.6]}], "localised_orbitals": [{"eV": 0.81, "spin": "down", "filling": 0.0, "share_on_the_near_atoms": 0.75, "largest_shares": {"As7": 0.57}}], "included_correction_for_periodic_images_eV": 0.02, "near_atoms_angstrom": {"As5": [0.52, -2.04, 0.25], "Ga16": [0.87, 1.86, 1.85], "In13": [-1.57, -1.59, 1.78], "F248": [-2.46, -1.47, -0.24], "O227": [0.65, 1.57, -2.59], "Al115": [-2.41, -0.84, -1.79], "O112": [-0.96, -1.21, -2.76], "H107": [-2.92, 1.21, 0.3], "As7": [-0.27, 3.28, 0.18], "As21": [-0.62, 0.4, 3.21], "Al147": [0.13, -2.61, -2.13], "O175": [-2.46, 0.88, -2.22], "Al111": [0.67, 3.51, -2.27], "Ga14": [1.01, -3.87, 1.74], "As2": [-4.34, 0.81, -0.06], "O176": [-1.2, 3.3, -2.98], "O127": [-3.45, -1.98, -2.6], "O156": [2.58, 3.35, -2.44], "Al188": [-4.27, 1.66, -2.34], "In15": [-2.22, 4.72, 1.36], "As18": [-3.78, -2.62, 2.94], "H108": [2.6, -5.01, -0.87], "As1": [4.8, -3.09, 0.37], "As8": [3.06, -4.81, 0.56], "F249": [-0.62, 5.57, -1.57], "Ga12": [-5.45, 1.88, 1.74], "Al233": [-0.13, -5.28, -2.93], "O167": [0.96, 4.92, -3.39], "In11": [3.81, 4.69, 1.76]}}, {"charge": "−2", "net_spin_moment_mu_B": 0, "atoms": [{"atom": "F248", "bonds_angstrom": {"Al115": 1.696, "In13": 2.226}, "bond_angles_degrees": [137.1], "iao_charge": -0.53}, {"atom": "F249", "bonds_angstrom": {"Al233": 1.701}, "iao_charge": -0.57}, {"atom": "As7", "bonds_angstrom": {"Ga16": 2.402, "Al111": 2.55, "In15": 2.627}, "bond_angles_degrees": [105.0, 116.1, 121.1], "iao_charge": -0.36, "iao_charge_in_the_clean_stack": -0.18}, {"atom": "As8", "bonds_angstrom": {"H108": 1.505, "As1": 2.461, "Ga14": 2.55, "In11": 2.647}, "bond_angles_degrees": [103.2, 104.6, 109.7, 110.6, 113.8, 114.3], "iao_charge": 0.1, "iao_charge_in_the_clean_stack": 0.1}, {"atom": "As2", "bonds_angstrom": {"H107": 1.523, "Ga12": 2.407, "Al188": 2.442}, "bond_angles_degrees": [90.8, 97.2, 122.9], "iao_charge": -0.26, "iao_charge_in_the_clean_stack": -0.11}, {"atom": "In13", "bonds_angstrom": {"F248": 2.226, "As21": 2.621, "As5": 2.637, "As18": 2.709}, "bond_angles_degrees": [77.7, 91.5, 98.8, 111.8, 136.2, 144.3], "iao_charge": 0.49, "iao_charge_in_the_clean_stack": 0.3}, {"atom": "As5", "bonds_angstrom": {"Ga14": 2.406, "Al147": 2.474, "In13": 2.637}, "bond_angles_degrees": [87.1, 115.8, 116.9], "iao_charge": -0.37, "iao_charge_in_the_clean_stack": -0.39}, {"atom": "Al115", "bonds_angstrom": {"F248": 1.696, "O127": 1.757, "O175": 1.792, "O112": 1.817}, "bond_angles_degrees": [91.7, 93.0, 95.6, 108.8, 116.3, 141.3], "iao_charge": 1.31, "iao_charge_in_the_clean_stack": 1.07}], "distances_across_the_defect_angstrom": {"As7–As8": 5.41}, "new_bonds_angstrom": {"As1–As8": 2.46, "In13–F248": 2.23, "Al115–F248": 1.7, "O139–Al158": 2.07, "Al166–O209": 2.16, "O167–Al173": 1.9, "Al233–F249": 1.7}, "broken_bonds_angstrom": {"As2–In13": 3.95, "As5–Al115": 3.83, "As7–As8": 5.41, "O139–Al155": 3.13, "Al184–O214": 2.62}, "largest_move_of_a_host_atom_angstrom": {"within 5 Å": 2.06, "beyond": 0.68}, "localised_orbitals": [{"eV": -0.07, "spin": "both", "filling": 1.0, "share_on_the_near_atoms": 0.51, "largest_shares": {"As7": 0.35}}], "included_correction_for_periodic_images_eV": 0.14}], "higher_forms_with_the_passivant": {"charge 0": {"HSE06": [{"eV_higher": 0.21, "net_spin_moment_mu_B": 0, "new_bonds_angstrom": {"As1–As8": 2.49, "As7–F249": 2.05, "Al111–F249": 1.78, "Al115–F248": 1.87, "O133–Al245": 2.08, "Al142–F248": 1.88}, "broken_bonds_angstrom": {"As5–Al115": 3.05, "As7–As8": 5.61, "As7–Al111": 3.34}}], "r²SCAN": [{"eV_higher": 0.17, "net_spin_moment_mu_B": 0, "new_bonds_angstrom": {"As1–As8": 2.5, "As7–F249": 2.09, "Al111–F249": 1.78, "Al115–F248": 1.87, "O133–Al245": 2.08, "Al142–F248": 1.88}, "broken_bonds_angstrom": {"As5–Al115": 3.04, "As7–As8": 5.62, "As7–Al111": 3.36}}, {"eV_higher": 0.24, "net_spin_moment_mu_B": 0, "new_bonds_angstrom": {"As1–As8": 2.48, "As7–F249": 2.09, "Al111–F249": 1.78, "Al115–F248": 1.88, "O133–Al245": 2.14, "Al142–F248": 1.89}, "broken_bonds_angstrom": {"As5–Al115": 2.95, "As7–As8": 5.83, "As7–Al111": 3.37, "As8–Ga14": 3.92}}, {"eV_higher": 0.33, "net_spin_moment_mu_B": 0, "new_bonds_angstrom": {"As1–As8": 2.48, "In13–F248": 2.2, "Al115–F248": 1.68, "O139–Al158": 2.1, "Al166–O209": 2.15, "O167–Al173": 1.92, "Al233–F249": 1.71}, "broken_bonds_angstrom": {"As2–In13": 4.11, "As5–Al115": 3.72, "As7–As8": 4.91, "O139–Al155": 3.1, "Al184–O214": 2.59}}, {"eV_higher": 0.54, "net_spin_moment_mu_B": 0, "new_bonds_angstrom": {"As1–As8": 2.48, "As7–F249": 1.82, "Al115–F248": 1.91, "O133–Al245": 2.04, "Al142–F248": 1.9}, "broken_bonds_angstrom": {"As5–Al115": 3.18, "As7–As8": 4.67}}, {"eV_higher": 0.63, "net_spin_moment_mu_B": 0, "new_bonds_angstrom": {"As1–As8": 2.47, "As7–F249": 1.82, "Al115–F248": 1.91, "O133–Al245": 2.08, "Al142–F248": 1.91}, "broken_bonds_angstrom": {"As5–Al115": 3.09, "As7–As8": 4.76, "As8–Ga14": 3.82}}, {"eV_higher": 1.1, "net_spin_moment_mu_B": 0, "new_bonds_angstrom": {"As1–As8": 2.51, "As7–F249": 1.86, "Al182–F248": 1.72}, "broken_bonds_angstrom": {"As7–As8": 4.84}}]}, "charge −1": {"HSE06": [{"eV_higher": 0.14, "net_spin_moment_mu_B": 1, "new_bonds_angstrom": {"As1–As8": 2.47, "Al115–F248": 1.85, "O133–Al245": 2.05, "O139–Al158": 2.09, "Al142–F248": 1.95, "Al152–F249": 1.96, "Al166–O209": 2.25, "O167–Al173": 1.97, "Al233–F249": 1.75}, "broken_bonds_angstrom": {"As5–Al115": 3.13, "As7–As8": 4.67, "O139–Al155": 3.12, "Al184–O214": 2.57}}], "r²SCAN": [{"eV_higher": 0.05, "net_spin_moment_mu_B": 1, "new_bonds_angstrom": {"As1–As8": 2.47, "In13–F248": 2.29, "Al115–F248": 1.69, "O139–Al158": 2.08, "Al166–O209": 2.17, "O167–Al173": 1.91, "Al233–F249": 1.71}, "broken_bonds_angstrom": {"As2–In13": 3.92, "As5–Al115": 3.8, "As7–As8": 4.88, "O139–Al155": 3.12, "Al184–O214": 2.61}}, {"eV_higher": 0.12, "net_spin_moment_mu_B": 1, "new_bonds_angstrom": {"As1–As8": 2.49, "Al115–F248": 1.83, "O133–Al245": 2.07, "O137–Al138": 2.06, "O139–Al158": 2.03, "Al142–F248": 2.02, "Al166–O209": 2.22, "O167–Al173": 1.92, "Al233–F249": 1.7}, "broken_bonds_angstrom": {"As5–Al115": 3.17, "As7–As8": 4.74, "Al123–O204": 2.5, "O137–Al157": 2.49, "O139–Al155": 3.2, "Al184–O214": 2.57}}, {"eV_higher": 0.2, "net_spin_moment_mu_B": 1, "new_bonds_angstrom": {"As1–As8": 2.49, "Al115–F248": 1.87, "O133–Al245": 2.09, "Al142–F248": 1.96, "O167–Al173": 1.93, "Al233–F249": 1.71}, "broken_bonds_angstrom": {"As5–Al115": 3.19, "As7–As8": 4.73}}, {"eV_higher": 0.34, "net_spin_moment_mu_B": 1, "new_bonds_angstrom": {"As1–As8": 2.5, "As7–H107": 1.51, "Al111–F249": 1.69, "Al115–F248": 1.9, "O133–Al245": 2.05, "Al142–F248": 1.86}, "broken_bonds_angstrom": {"As2–H107": 2.85, "As5–Al115": 2.97, "As7–As8": 6.17, "As7–Al111": 3.93}}, {"eV_higher": 0.38, "net_spin_moment_mu_B": 1, "new_bonds_angstrom": {"As1–As8": 2.48, "As7–H107": 1.51, "Al111–F249": 1.69, "Al115–F248": 1.91, "O133–Al245": 2.09, "Al142–F248": 1.87}, "broken_bonds_angstrom": {"As2–H107": 2.85, "As7–As8": 6.44, "As7–Al111": 3.95, "As8–Ga14": 4.01}}, {"eV_higher": 1.37, "net_spin_moment_mu_B": 1, "new_bonds_angstrom": {"As1–As8": 2.47, "As7–F249": 1.82, "In13–Al115": 2.83, "Al115–F248": 2.01, "O133–Al245": 2.03, "Al142–F248": 1.85}, "broken_bonds_angstrom": {"As2–In13": 3.19, "As5–Al115": 3.45, "As7–As8": 4.7}}]}, "charge −2": {"HSE06": [{"eV_higher": 0.18, "net_spin_moment_mu_B": 0, "new_bonds_angstrom": {"As1–As8": 2.49, "Al115–F248": 1.85, "O133–Al245": 2.06, "O139–Al158": 2.09, "Al142–F248": 1.94, "Al152–F249": 1.92, "Al166–O209": 2.17, "O167–Al173": 1.95, "Al233–F249": 1.74}, "broken_bonds_angstrom": {"As5–Al115": 3.13, "As7–As8": 4.07, "O139–Al155": 3.13, "Al184–O214": 2.62}}], "r²SCAN": [{"eV_higher": 0.13, "net_spin_moment_mu_B": 0, "new_bonds_angstrom": {"As1–As8": 2.5, "Al115–F248": 1.86, "O133–Al245": 2.06, "O139–Al158": 2.11, "Al142–F248": 1.94, "Al152–F249": 1.92, "Al166–O209": 2.17, "O167–Al173": 1.96, "Al233–F249": 1.74}, "broken_bonds_angstrom": {"As5–Al115": 3.14, "As7–As8": 4.07, "O139–Al155": 3.1, "Al184–O214": 2.62}}, {"eV_higher": 0.27, "net_spin_moment_mu_B": 0, "new_bonds_angstrom": {"As1–As8": 2.51, "As7–H107": 1.52, "Al111–F249": 1.69, "Al115–F248": 1.9, "O133–Al245": 2.04, "Al142–F248": 1.87, "O206–Al234": 2.24}, "broken_bonds_angstrom": {"As2–H107": 3.01, "As5–Al115": 3.02, "As7–As8": 5.9, "As7–Al111": 3.63}}, {"eV_higher": 0.52, "net_spin_moment_mu_B": 0, "new_bonds_angstrom": {"As1–As8": 2.49, "As2–Al115": 2.6, "As7–H107": 1.52, "In13–F248": 2.2, "Al111–F249": 1.69, "Al115–F248": 1.7, "O133–Al245": 2.15}, "broken_bonds_angstrom": {"As2–In13": 4.35, "As2–H107": 3.42, "As5–Al115": 4.0, "As7–As8": 6.05, "As7–Al111": 3.54}}, {"eV_higher": 1.97, "net_spin_moment_mu_B": 0, "new_bonds_angstrom": {"As1–As8": 2.46, "As7–F249": 1.83, "In13–Al115": 2.68, "O133–Al245": 2.04, "Al142–F248": 1.78}, "broken_bonds_angstrom": {"As2–In13": 3.44, "As5–Al115": 3.73, "As7–As8": 4.71}}]}}, "charges_tried_and_not_held_with_the_passivant": {"r²SCAN": {"+2": "a hole lay in the stack's own filled states, wholly or in part", "+1": "the charge or a change of bonds went elsewhere in the stack", "−3": "an electron lay in the stack's own empty states, wholly or in part", "−4": "the charge or a change of bonds went elsewhere in the stack"}}, "run_times": ["r²SCAN relaxation in our DFT code, 26 runs (247 to 248 atoms): 94 to 2,207 s each on 16 vCPUs (AMD EPYC, AMD EPYC 9755, Intel Xeon, Intel Xeon 6975P-C).", "search of the defect's forms with the learned potential PET-MAD, 6 runs (247 to 249 atoms): 143 to 519 s each on 16 vCPUs (AMD EPYC, Intel Xeon).", "r²SCAN single point with a search for lower states in our DFT code, 3 runs (247 atoms): 108 to 528 s each on 32 vCPUs (AMD EPYC, AMD EPYC 9755, Intel Xeon).", "r²SCAN rough single points on the proposed forms in our DFT code, 19 runs (247 to 249 atoms): 90 to 636 s each on 16 vCPUs (AMD EPYC, AMD EPYC 9755, Intel Xeon, Intel Xeon 6975P-C).", "relaxations with a learned potential, and not DFT, 16 runs (247 to 249 atoms): 4 to 38 s each on one shared H100.", "r²SCAN relaxation in our DFT code, 69 runs (247 to 249 atoms): 13 to 49 s each on one H100.", "HSE06 relaxation in our DFT code (247 atoms): 280 s on 32 vCPUs (AMD EPYC).", "HSE06 single point with a search for lower states in our DFT code (247 atoms): 54 s on one H200.", "HSE06 relaxation in our DFT code, 14 runs (247 to 249 atoms): 22 to 80 s each on one H100.", "HSE06 single point with a search for lower states in our DFT code, 9 runs (247 to 249 atoms): 54 to 100 s each on one H100.", "HISS single point with a search for lower states in our DFT code, 5 runs (247 to 249 atoms): 72 to 105 s each on one H100.", "HISS single point with a search for lower states in our DFT code (247 atoms): 81 s on one H200.", "TASK single point with a search for lower states in our DFT code, 5 runs (247 to 249 atoms): 16 to 22 s each on one H100.", "TASK single point with a search for lower states in our DFT code (247 atoms): 102 s on 32 vCPUs (AMD EPYC).", "r²SCAN single point with a search for lower states in our DFT code, 10 runs (248 to 249 atoms): 16 to 23 s each on one H100."]}